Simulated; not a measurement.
{"formula": "K2NaTaTe4", "space_group": "I-42m", "property": "band gap", "method": {"name": "HSE06, without phonons or spin–orbit coupling, but for the values that name the coupling", "program": "dft", "known_error": "In our tests on 150 semiconductors to which it gave 1 to 4 eV, HSE06 missed the measured gap by 0.3 eV on average, and was up to about 1 eV too narrow in ionic ones."}, "notes": ["The change that spin–orbit coupling makes to the gap is from HSE06 made self-consistent with it.", "In our tests on 16 gaps under 4 eV, HSE06 with the coupling was 0.2 eV narrower than measured on average, and it can be 1 eV narrower in an ionic crystal.", "Coordinates of k are in the reciprocal axes of the conventional cell."], "structure": {"cell": {"a": 8.551, "c": 7.748}, "sites": [["K", "4c", 0, 0.5, 0], ["Na", "2a", 0, 0, 0], ["Ta", "2b", 0, 0, 0.5], ["Te", "8i", 0.1753, 0.1753, 0.3003]], "relaxed_in": "r²SCAN+rVV10", "starting_structure": "a calculated one from the Alexandria database"}, "values": {"band_gap_eV": 1.71, "gap_type": "direct", "valence_top_at": "zone-boundary point k = (1, 0, 0)", "conduction_bottom_at": "zone-boundary point k = (1, 0, 0)", "least_direct_gap_eV": 1.71, "band_gap_with_spin_orbit_eV": 1.54, "least_direct_gap_with_spin_orbit_eV": 1.54}, "ground_state": {"method": "r²SCAN+rVV10", "program": "dft", "energy_above_hull_meV_per_atom": 16, "band_gap_eV": 1.3, "band_gap_with_spin_orbit_eV": 1.16, "magnetic_order": "none"}, "run_times": {"this_property": ["HSE06 single point (8 atoms, 4×4×4 k-mesh): 9 s on 16 vCPUs (AMD EPYC).", "HSE06 single point with band energies (8 atoms, 3×3×3 k-mesh, bands at 1 k-point): 12 s on 16 vCPUs (Intel Xeon).", "HSE06+SOC single point with band energies (8 atoms, 3×3×3 k-mesh, bands at 1 k-point): 77 s on 16 vCPUs (Intel Xeon).", "Together these used 26 vCPU-minutes."]}}